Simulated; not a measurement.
{"subject": "Diffusion of O in place of N, with one N vacancy, along the Σ9 (221)[1-10] symmetric tilt boundary of TiN (rock salt)", "series": ["Vacancies, alone or with a guest, diffusing along the Σ9 (221)[1-10] symmetric tilt boundary of TiN (rock salt), in which the moving element changes", "Diffusion of O in place of N, with one N vacancy, along grain boundaries of TiN (rock salt), in which the boundary changes"], "method": "Plane-wave PAW r²SCAN, at a cutoff of 540 eV, with no spin–orbit coupling, zero-point energy, tunnelling or entropy. The periodic cell has 272 sites and one defect, 10.8 Å from its images. Its size is fixed, as are the atoms at its second boundary, 12.6 Å away. The perfect crystal's cell has 128 sites, and meshes that are about as dense. A learned potential proposed the defect's forms and the hops between them, some of several atoms at once, within about 4.5 Å of the boundary. An optimiser of ours then relaxed on r²SCAN's forces the forms that might be lowest, and the forms and saddles of the lowest routes, aiming at 0.03 eV/Å, on 4 k-points and with a Gaussian smearing of 0.25 eV. Those runs had no spin. It passed by those of the host's hops that the potential, corrected by the case's DFT results, put about 0.3 eV or more under their route's top. Hops in which atoms pass from site to site in a ring round the cell were left out. Each relaxed hop was traced from end to end, in steps that move no atom by more than about 1 Å, so a short one may have no points but its ends and its top. No frequencies were calculated. Each energy is a single point on 24 k-points, with a search for lower electronic states, extrapolated from a smearing of 0.15 eV. There the program solves a few k-points and interpolates to the rest, and the search's trials take a coarser mesh. The other methods are such single points on r²SCAN's deciding structures, on 24 k-points, scaled to their own volume of TiN: PBEsol (510 eV, lengths × 0.9931) and RPBE (510 eV, lengths × 1.01). Lengths, charges and moments are r²SCAN's. A route is a chain of hops that carries O on without end, at least partly along the named direction, and its migration barrier is its highest point over that defect's lowest form. A guest and its vacancy or extra atom travel together, within about half the cell's width, so routes on which they part are left out. Of the host's atoms only N was sent from site to site, so forms and routes with antisites weren't sought, though any that turned up count. They could raise or lower the barrier. Each migration barrier counts from the lowest state in its own cell, so where the boundary binds the mover it can have a higher one than the crystal and still carry more.", "known_errors": "In random cases without a gap, a second search, twice as hard and on another potential, changed the easiest direction's value by 0.03 eV on average (2% of the mean value), and by over 0.1 eV in 4 of 32, and the other direction's by 0.02 eV on average (1% of the mean value), and by over 0.1 eV in 3 of 32. In tests, mostly of metals' grain boundaries, a new search in a cell of about twice the area changed the easiest direction's value by 0.15 eV on average (8% of the mean value), and by over 0.1 eV in 7 of 12, and the other direction's by 0.13 eV on average (6% of the mean value), and by over 0.1 eV in 3 of 11. One ordered boundary or interface at 0 K isn't a real one, which is more disordered and has many routes.", "lab_check": "Too few measurements could be compared to pass or fail our migration barriers in conducting compounds. The mean error of r²SCAN was 1.56 eV for 3 loosely measured activation energies of guests in films of TiN (205% of their size, with all of ours too high). Such measurements disagree widely, and a film may have open gaps between its grains.", "clean_boundary": {"method": "r²SCAN", "crystal": "rock salt", "sigma": 9, "disorientation_deg": 38.94, "energy_J_m2": 2.4, "excess_volume_A": 0.6, "roomiest_hole_radius_A": 1.98, "roomiest_hole_radius_in_the_bulk_A": 1.83, "repeat_in_coincidence_cells": 2, "found_by": "A search of 5,439 trials on interatomic potentials, ranked by the learned PET-MAD, varied the grains' slide, the boundary's number of atoms and its repeat, at the crystal's composition. r²SCAN relaxed the lowest candidates, and this is the lowest of those that ended soundly, or the simplest that ties with it. Another form lies within 3% of its energy."}, "in_the_perfect_crystal": [{"defect": "O in place of N, with one N vacancy", "searched": {"PET-MAD": {"starts": 20, "forms": 9, "paths": 31}, "r²SCAN": {"forms": 6, "paths": 2}}, "forms": [{"form": "A", "O": {"neighbours_A": {"Ti": [2.2, 2.21, 2.21, 2.21, 2.21, 2.21]}, "next_atom_beyond_those_A": 2.98, "Voronoi_volume_A3": 10.6, "from_the_nearest_N_site_A": 0.0}, "emptiest_N_site_before_it_was_emptied": {"neighbours_A": {"Ti": [2.12, 2.12, 2.12, 2.12, 2.12, 2.12]}, "next_atom_beyond_those_A": 2.99, "Voronoi_volume_A3": 9.5}, "nearest_atom_to_that_site_now_A": 2.19, "O_to_that_A": 5.18, "over_the_lowest_form_eV": {"r²SCAN": 0.0}}, {"form": "B", "O": {"neighbours_A": {"Ti": [2.2, 2.2, 2.2, 2.2, 2.21, 2.21]}, "next_atom_beyond_those_A": 2.97, "Voronoi_volume_A3": 10.6, "from_the_nearest_N_site_A": 0.0}, "emptiest_N_site_before_it_was_emptied": {"neighbours_A": {"Ti": [2.12, 2.12, 2.12, 2.12, 2.12, 2.12]}, "next_atom_beyond_those_A": 2.99, "Voronoi_volume_A3": 9.5}, "nearest_atom_to_that_site_now_A": 2.18, "O_to_that_A": 5.99, "over_the_lowest_form_eV": {"r²SCAN": 0.02}}, {"form": "C", "O": {"neighbours_A": {"Ti": [2.18, 2.18, 2.2, 2.2, 2.21, 2.21]}, "next_atom_beyond_those_A": 2.97, "Voronoi_volume_A3": 10.5, "from_the_nearest_N_site_A": 0.0}, "emptiest_N_site_before_it_was_emptied": {"neighbours_A": {"Ti": [2.12, 2.12, 2.12, 2.12, 2.12, 2.12]}, "next_atom_beyond_those_A": 2.99, "Voronoi_volume_A3": 9.5}, "nearest_atom_to_that_site_now_A": 2.18, "O_to_that_A": 2.99, "over_the_lowest_form_eV": {"r²SCAN": 0.1}}, {"form": "D", "O": {"neighbours_A": {"Ti": [1.84, 1.84, 2.06, 2.06], "N": [2.32, 2.32]}, "next_atom_beyond_those_A": 3.03, "Voronoi_volume_A3": 10.5, "from_the_nearest_N_site_A": 1.59, "Bader_charge_e": -1.33}, "emptiest_N_site_before_it_was_emptied": {"neighbours_A": {"Ti": [2.12, 2.12, 2.12, 2.12, 2.12, 2.12]}, "next_atom_beyond_those_A": 2.99, "Voronoi_volume_A3": 9.5}, "nearest_atom_to_that_site_now_A": 1.6, "O_to_that_A": 1.6, "over_the_lowest_form_eV": {"r²SCAN": 2.69}}], "main_hops": [{"hop": 1, "between_forms": ["D", "C"], "atoms_that_move_A": [["O", 1.59]], "O_at_the_top": {"neighbours_A": {"Ti": [1.84, 1.84, 2.05, 2.29], "N": [2.39, 2.39]}, "next_atom_beyond_those_A": 2.9, "Voronoi_volume_A3": 10.8, "Bader_charge_e": -1.34}, "top_over_its_two_ends_eV": {"r²SCAN": [0.06, 2.65]}, "top_over_the_lowest_form_eV": {"r²SCAN": 2.75}}, {"hop": 2, "between_forms": ["C", "C"], "atoms_that_move_A": [["N", 2.95]], "N_at_the_top": {"neighbours_A": {"Ti": [1.82, 1.85, 1.99, 2.17]}, "next_atom_beyond_those_A": 2.38, "Voronoi_volume_A3": 10.5, "Bader_charge_e": -1.62}, "top_over_its_two_ends_eV": {"r²SCAN": [3.31, 3.31]}, "top_over_the_lowest_form_eV": {"r²SCAN": 3.41}}], "lowest_route_in_any_direction": {"hops_in_a_repeat": 5, "repeat_A": 3.0, "highest_hop": 2, "migration_barrier_eV": {"r²SCAN": 3.41, "PBEsol": 3.36, "RPBE": 3.01}}}], "at_the_boundary": [{"defect": "O in place of N, with one N vacancy", "searched": {"PET-MAD": {"starts": 292, "forms": 412, "paths": 797}, "r²SCAN": {"forms": 63, "paths": 25, "further_tops_looked_at": 5}}, "forms": [{"form": "A", "O": {"height_A": 0.86, "neighbours_A": {"Ti": [2.03, 2.04, 2.08, 2.1]}, "next_atom_beyond_those_A": 2.81, "Voronoi_volume_A3": 12.9, "from_the_nearest_N_site_A": 0.17, "Bader_charge_e": -1.35}, "emptiest_N_site_before_it_was_emptied": {"height_A": 2.09, "neighbours_A": {"Ti": [1.94, 2.09, 2.09, 2.11, 2.19]}, "next_atom_beyond_those_A": 2.88, "Voronoi_volume_A3": 10.8}, "nearest_atom_to_that_site_now_A": 2.15, "O_to_that_A": 5.77, "host_atoms_well_off_their_sites": 1, "over_the_lowest_form_eV": {"r²SCAN": 0.0}}, {"form": "B", "O": {"height_A": 0.86, "neighbours_A": {"Ti": [2.02, 2.04, 2.08, 2.12]}, "next_atom_beyond_those_A": 2.81, "Voronoi_volume_A3": 12.8, "from_the_nearest_N_site_A": 0.17, "Bader_charge_e": -1.35}, "emptiest_N_site_before_it_was_emptied": {"height_A": 2.09, "neighbours_A": {"Ti": [1.94, 2.09, 2.09, 2.11, 2.19]}, "next_atom_beyond_those_A": 2.88, "Voronoi_volume_A3": 10.8}, "nearest_atom_to_that_site_now_A": 2.13, "O_to_that_A": 5.14, "host_atoms_well_off_their_sites": 1, "over_the_lowest_form_eV": {"r²SCAN": 0.01}}, {"form": "C", "O": {"height_A": 0.88, "neighbours_A": {"Ti": [2.02, 2.05, 2.05, 2.11]}, "next_atom_beyond_those_A": 2.81, "Voronoi_volume_A3": 13.1, "from_the_nearest_N_site_A": 0.19, "Bader_charge_e": -1.36}, "emptiest_N_site_before_it_was_emptied": {"height_A": 0.69, "neighbours_A": {"Ti": [1.98, 2.04, 2.1, 2.1]}, "next_atom_beyond_those_A": 2.92, "Voronoi_volume_A3": 12.5}, "nearest_atom_to_that_site_now_A": 2.15, "O_to_that_A": 3.39, "over_the_lowest_form_eV": {"r²SCAN": 0.04}}, {"form": "D", "O": {"height_A": 0.86, "neighbours_A": {"Ti": [2.02, 2.02, 2.05, 2.12]}, "next_atom_beyond_those_A": 2.82, "Voronoi_volume_A3": 13.0, "from_the_nearest_N_site_A": 1.55, "Bader_charge_e": -1.35}, "emptiest_N_site_before_it_was_emptied": {"height_A": 0.69, "neighbours_A": {"Ti": [1.98, 2.04, 2.1, 2.1]}, "next_atom_beyond_those_A": 2.92, "Voronoi_volume_A3": 12.5}, "nearest_atom_to_that_site_now_A": 2.16, "O_to_that_A": 2.98, "over_the_lowest_form_eV": {"r²SCAN": 0.05}}, {"form": "E", "O": {"height_A": 0.02, "neighbours_A": {"Ti": [2.1, 2.12, 2.13, 2.14, 2.17]}, "next_atom_beyond_those_A": 2.9, "Voronoi_volume_A3": 11.7, "from_the_nearest_N_site_A": 0.01, "Bader_charge_e": -1.42}, "emptiest_N_site_before_it_was_emptied": {"height_A": 0.69, "neighbours_A": {"Ti": [1.98, 2.04, 2.1, 2.1]}, "next_atom_beyond_those_A": 2.92, "Voronoi_volume_A3": 12.5}, "nearest_atom_to_that_site_now_A": 2.17, "O_to_that_A": 3.02, "over_the_lowest_form_eV": {"r²SCAN": 0.23}}, {"form": "F", "O": {"height_A": 0.86, "neighbours_A": {"Ti": [2.01, 2.04, 2.05, 2.11]}, "next_atom_beyond_those_A": 2.82, "Voronoi_volume_A3": 12.7, "from_the_nearest_N_site_A": 0.17, "Bader_charge_e": -1.35}, "emptiest_N_site_before_it_was_emptied": {"height_A": 1.38, "neighbours_A": {"Ti": [2.05, 2.06, 2.08, 2.1, 2.14]}, "next_atom_beyond_those_A": 2.72, "Voronoi_volume_A3": 10.8}, "nearest_atom_to_that_site_now_A": 2.1, "O_to_that_A": 3.6, "over_the_lowest_form_eV": {"r²SCAN": 0.28}}, {"form": "G", "O": {"height_A": 1.43, "neighbours_A": {"Ti": [2.08, 2.14, 2.14, 2.15, 2.15]}, "next_atom_beyond_those_A": 2.75, "Voronoi_volume_A3": 11.3, "from_the_nearest_N_site_A": 0.06, "Bader_charge_e": -1.43}, "emptiest_N_site_before_it_was_emptied": {"height_A": 0.69, "neighbours_A": {"Ti": [1.98, 2.04, 2.1, 2.1]}, "next_atom_beyond_those_A": 2.92, "Voronoi_volume_A3": 12.5}, "nearest_atom_to_that_site_now_A": 2.16, "O_to_that_A": 3.52, "over_the_lowest_form_eV": {"r²SCAN": 0.3}}, {"form": "H", "O": {"height_A": 0.85, "neighbours_A": {"Ti": [2.01, 2.03, 2.04, 2.15]}, "next_atom_beyond_those_A": 2.82, "Voronoi_volume_A3": 12.6, "from_the_nearest_N_site_A": 1.54, "Bader_charge_e": -1.36}, "emptiest_N_site_before_it_was_emptied": {"height_A": 1.38, "neighbours_A": {"Ti": [2.05, 2.06, 2.08, 2.1, 2.14]}, "next_atom_beyond_those_A": 2.72, "Voronoi_volume_A3": 10.8}, "nearest_atom_to_that_site_now_A": 2.11, "O_to_that_A": 2.82, "over_the_lowest_form_eV": {"r²SCAN": 0.3}}, {"form": "I", "O": {"height_A": 0.84, "neighbours_A": {"Ti": [2.03, 2.04, 2.05, 2.14]}, "next_atom_beyond_those_A": 2.82, "Voronoi_volume_A3": 12.8, "from_the_nearest_N_site_A": 0.15, "Bader_charge_e": -1.37}, "emptiest_N_site_before_it_was_emptied": {"height_A": 1.34, "neighbours_A": {"Ti": [2.07, 2.09, 2.12, 2.13, 2.13, 2.15]}, "next_atom_beyond_those_A": 2.72, "Voronoi_volume_A3": 9.4}, "nearest_atom_to_that_site_now_A": 2.14, "O_to_that_A": 2.9, "over_the_lowest_form_eV": {"r²SCAN": 0.81}}, {"form": "J", "O": {"height_A": 0.01, "neighbours_A": {"Ti": [2.09, 2.09, 2.1, 2.13, 2.15]}, "next_atom_beyond_those_A": 2.88, "Voronoi_volume_A3": 11.0, "from_the_nearest_N_site_A": 0.05, "Bader_charge_e": -1.41}, "emptiest_N_site_before_it_was_emptied": {"height_A": 0.02, "neighbours_A": {"Ti": [2.05, 2.06, 2.06, 2.12, 2.12]}, "next_atom_beyond_those_A": 2.9, "Voronoi_volume_A3": 10.8}, "nearest_atom_to_that_site_now_A": 2.1, "O_to_that_A": 3.04, "over_the_lowest_form_eV": {"r²SCAN": 0.87}}, {"form": "K", "O": {"height_A": 0.0, "neighbours_A": {"Ti": [2.01, 2.03, 2.08, 2.08]}, "next_atom_beyond_those_A": 2.52, "Voronoi_volume_A3": 13.3, "from_the_nearest_N_site_A": 1.69, "Bader_charge_e": -1.34}, "emptiest_N_site_before_it_was_emptied": {"height_A": 0.69, "neighbours_A": {"Ti": [1.98, 2.04, 2.1, 2.1]}, "next_atom_beyond_those_A": 2.92, "Voronoi_volume_A3": 12.5}, "nearest_atom_to_that_site_now_A": 1.72, "O_to_that_A": 1.72, "over_the_lowest_form_eV": {"r²SCAN": 0.88}}], "main_hops": [{"hop": 1, "between_forms": ["D", "K"], "atoms_that_move_A": [["O", 1.78]], "O_at_the_top": {"height_A": 0.01, "neighbours_A": {"Ti": [1.99, 2.13, 2.14]}, "next_atom_beyond_those_A": 2.74, "Voronoi_volume_A3": 14.3, "Bader_charge_e": -1.36}, "top_over_its_two_ends_eV": {"r²SCAN": [1.2, 0.37]}, "top_over_the_lowest_form_eV": {"r²SCAN": 1.25}}, {"hop": 2, "between_forms": ["F", "one that isn't listed"], "atoms_that_move_A": [["N", 2.82]], "N_at_the_top": {"height_A": 0.77, "neighbours_A": {"Ti": [1.8, 1.86, 2.01]}, "next_atom_beyond_those_A": 2.62, "Voronoi_volume_A3": 13.7, "Bader_charge_e": -1.64}, "top_over_the_lowest_form_eV": {"r²SCAN": 2.05}}, {"hop": 3, "between_forms": ["one that isn't listed", "D"], "atoms_that_move_A": [["N", 2.8]], "N_at_the_top": {"height_A": 0.78, "neighbours_A": {"Ti": [1.8, 1.86, 2.0]}, "next_atom_beyond_those_A": 2.62, "Voronoi_volume_A3": 13.7, "Bader_charge_e": -1.64}, "top_over_the_lowest_form_eV": {"r²SCAN": 2.09}}, {"hop": 4, "between_forms": ["F", "I"], "atoms_that_move_A": [["N", 2.51]], "N_at_the_top": {"height_A": 0.09, "neighbours_A": {"Ti": [1.89, 1.92, 1.96]}, "next_atom_beyond_those_A": 3.14, "Voronoi_volume_A3": 13.7, "Bader_charge_e": -1.71}, "top_over_its_two_ends_eV": {"r²SCAN": [1.85, 1.32]}, "top_over_the_lowest_form_eV": {"r²SCAN": 2.13}}, {"hop": 5, "between_forms": ["H", "G"], "atoms_that_move_A": [["O", 2.84]], "O_at_the_top": {"height_A": 0.81, "neighbours_A": {"Ti": [1.82, 1.82, 2.1]}, "next_atom_beyond_those_A": 2.52, "Voronoi_volume_A3": 13.7, "Bader_charge_e": -1.33}, "top_over_its_two_ends_eV": {"r²SCAN": [2.21, 2.22]}, "top_over_the_lowest_form_eV": {"r²SCAN": 2.51}}, {"hop": 6, "between_forms": ["J", "E"], "atoms_that_move_A": [["N", 2.92]], "N_at_the_top": {"height_A": 0.18, "neighbours_A": {"Ti": [1.97, 2.02]}, "next_atom_beyond_those_A": 2.31, "Voronoi_volume_A3": 13.3, "Bader_charge_e": -1.67}, "top_over_its_two_ends_eV": {"r²SCAN": [1.92, 2.56]}, "top_over_the_lowest_form_eV": {"r²SCAN": 2.79}}], "lowest_route_along_[1-10]": {"hops_in_a_repeat": 20, "repeat_A": {"[1-10]": 5.99, "[11-4]": 0.0}, "highest_hop": 4, "migration_barrier_eV": {"r²SCAN": 2.13, "PBEsol": 2.26, "RPBE": 1.75}}, "lowest_route_along_[11-4]": {"hops_in_a_repeat": 28, "repeat_A": {"[1-10]": 0.0, "[11-4]": 8.98}, "highest_hop": 6, "migration_barrier_eV": {"r²SCAN": 2.79, "PBEsol": 2.64, "RPBE": 2.51}}}], "result": {"in the perfect crystal": {"migration_barrier_eV": {"r²SCAN": 3.41, "PBEsol": 3.36, "RPBE": 3.01}}, "along [1-10]": {"migration_barrier_eV": {"r²SCAN": 2.13, "PBEsol": 2.26, "RPBE": 1.75}}, "along [11-4]": {"migration_barrier_eV": {"r²SCAN": 2.79, "PBEsol": 2.64, "RPBE": 2.51}}, "segregation_energy_eV_negative_if_bound": {"r²SCAN": -0.93, "PBEsol": -0.89, "RPBE": -0.66}, "easiest_top_over_the_lowest_state_in_the_perfect_crystal_eV": {"r²SCAN": 1.2, "PBEsol": 1.37, "RPBE": 1.09}, "easiest_direction_less_the_perfect_crystal_eV": {"r²SCAN": -1.27, "PBEsol": -1.1, "RPBE": -1.26}, "agreement": "The methods agree on the sign. In r²SCAN, PBEsol and RPBE the migration barrier is lower along the boundary. They span 0.17 eV, or 13% of the largest.", "with_the_segregation_energy_counted": {"about": "That difference plus the segregation energy is the change in the activation energy of the flux that this defect carries, while it's dilute and in equilibrium with the perfect crystal. A strongly bound one soon fills its sites, and then gains less. Another defect may carry more.", "easiest_direction_less_the_perfect_crystal_eV": {"r²SCAN": -2.2, "PBEsol": -1.99, "RPBE": -1.91}, "agreement": "The methods agree on the sign. In r²SCAN, PBEsol and RPBE that flux has a lower activation energy along the boundary. They span 0.29 eV, or 13% of the largest."}, "log10_rates": {"about": "The common logarithm of (kT/h) exp(−E/kT), per second, with that migration barrier as E. The prefactor is assumed, and entropies and correlation are left out, so it may be off by a few powers of ten. It's for a defect that is already there.", "at_100_C": {"easiest direction": {"r²SCAN": -15.9, "PBEsol": -17.6, "RPBE": -10.7, "spread": 6.9}, "perfect crystal": {"r²SCAN": -33.2, "PBEsol": -32.5, "RPBE": -27.8, "spread": 5.4}}, "at_400_C": {"easiest direction": {"r²SCAN": -2.8, "PBEsol": -3.8, "RPBE": 0.0, "spread": 3.8}, "perfect crystal": {"r²SCAN": -12.4, "PBEsol": -12.0, "RPBE": -9.4, "spread": 3.0}}}}, "structures": {"of": "O in place of N, with one N vacancy, at the boundary, relaxed in r²SCAN", "cell_A": [[5.9852, 8.9778, 0.0], [-5.9852, 8.9778, 0.0], [0.0, 0.0, 25.1894]], "boundary_at_z_A": 12.59, "symbols": "Ti Ti Ti Ti Ti Ti Ti Ti Ti Ti Ti Ti Ti Ti Ti Ti N N N N N N N N N N N N N N N N Ti Ti Ti Ti Ti Ti Ti Ti Ti Ti Ti Ti Ti Ti Ti Ti Ti Ti Ti Ti Ti Ti Ti Ti Ti Ti Ti Ti Ti Ti Ti Ti Ti Ti Ti Ti Ti Ti Ti Ti Ti Ti Ti Ti Ti Ti Ti Ti Ti Ti Ti Ti Ti Ti Ti Ti Ti Ti Ti Ti Ti Ti Ti Ti Ti Ti Ti Ti Ti Ti Ti Ti Ti Ti Ti Ti Ti Ti Ti Ti Ti Ti Ti Ti Ti Ti Ti Ti Ti Ti Ti Ti Ti Ti Ti Ti Ti Ti Ti Ti Ti Ti Ti Ti Ti Ti Ti Ti Ti Ti Ti Ti Ti Ti Ti Ti Ti Ti Ti Ti N N N N N N N N N N N N N N N N N N N N N N N N N N N N N N N N N N N N N N N N N N N N N N N N N N N N N N N N N N N N N N N N N N N N N N N N N N N N N N N N N N N N N N N N N N N N N N N N N N N N N N N N N N N N N N N N N N N N N N O", "lowest_form_A": [[4.51, 8.87, 0.07], [3.05, 2.56, 0.81], [1.46, 4.84, 1.36], [4.5, 5.07, 1.37], [1.5, 5.07, 23.82], [4.45, 4.84, 23.83], [0.05, 2.56, 24.38], [1.52, 8.87, 25.12], [4.51, 17.85, 0.07], [3.05, 11.54, 0.81], [1.46, 13.82, 1.36], [4.5, 14.05, 1.37], [1.5, 14.05, 23.82], [4.45, 13.82, 23.83], [0.05, 11.54, 24.38], [1.52, 17.85, 25.12], [2.98, 4.45, 0.02], [4.49, 6.99, 0.69], [3.0, 0.48, 1.34], [0.03, 0.4, 1.38], [3.02, 0.4, 23.81], [0.0, 0.48, 23.84], [1.49, 6.99, 24.5], [5.97, 4.45, 25.17], [2.98, 13.43, 0.02], [4.49, 15.97, 0.69], [3.0, 9.46, 1.34], [0.03, 9.38, 1.38], [3.02, 9.38, 23.81], [0.0, 9.46, 23.84], [1.49, 15.97, 24.5], [5.97, 13.43, 25.17], [5.93, 7.44, 2.14], [3.06, 7.5, 2.14], [1.48, 1.0, 2.69], [4.52, 1.02, 2.72], [5.98, 3.47, 3.41], [3.0, 3.52, 3.54], [1.49, 5.99, 4.16], [4.49, 5.97, 4.19], [0.01, 8.48, 4.88], [2.99, 8.48, 4.89], [4.48, 1.99, 5.58], [1.5, 1.99, 5.58], [0.01, 4.47, 6.28], [2.99, 4.5, 6.31], [1.5, 6.99, 7.0], [4.49, 7.0, 7.0], [0.02, 0.51, 7.7], [2.99, 0.5, 7.7], [4.49, 3.02, 8.39], [1.5, 3.0, 8.4], [0.04, 5.48, 9.11], [2.99, 5.5, 9.15], [4.5, 7.97, 9.84], [1.48, 7.99, 9.87], [5.95, 1.47, 10.42], [3.02, 1.52, 10.4], [4.5, 4.0, 11.21], [1.5, 4.09, 11.2], [5.98, 6.48, 11.89], [4.48, 0.08, 12.6], [1.5, 0.1, 12.65], [3.01, 6.49, 11.94], [4.47, 4.28, 13.98], [1.52, 3.85, 13.91], [2.96, 1.48, 14.75], [0.05, 1.52, 14.75], [4.47, 7.93, 15.26], [1.49, 8.03, 15.32], [-0.08, 5.48, 16.1], [3.04, 5.47, 16.15], [4.48, 3.01, 16.75], [1.5, 3.03, 16.76], [5.98, 0.48, 17.47], [3.0, 0.5, 17.5], [1.5, 6.97, 18.16], [4.48, 6.98, 18.17], [5.97, 4.5, 18.88], [2.98, 4.46, 18.93], [1.49, 1.98, 19.6], [4.49, 1.99, 19.6], [5.98, 8.47, 20.29], [3.0, 8.47, 20.31], [1.49, 5.97, 21.01], [4.49, 5.98, 21.02], [5.98, 3.52, 21.65], [2.99, 3.46, 21.78], [1.53, 1.01, 22.46], [4.48, 1.0, 22.49], [0.06, 7.5, 23.05], [2.94, 7.44, 23.05], [5.93, 16.42, 2.14], [3.05, 16.48, 2.14], [1.48, 9.98, 2.69], [4.52, 10.0, 2.73], [5.98, 12.45, 3.42], [2.99, 12.51, 3.54], [1.49, 14.96, 4.17], [4.49, 14.95, 4.19], [0.0, 17.46, 4.87], [2.99, 17.46, 4.9], [4.49, 10.97, 5.59], [1.5, 10.97, 5.59], [0.01, 13.46, 6.27], [2.98, 13.47, 6.31], [1.49, 15.96, 7.02], [4.49, 15.96, 7.02], [0.0, 9.48, 7.69], [2.98, 9.5, 7.7], [4.49, 12.0, 8.42], [1.5, 12.0, 8.43], [-0.04, 14.45, 9.11], [3.01, 14.5, 9.19], [4.45, 16.94, 9.89], [1.52, 16.94, 9.89], [5.93, 10.46, 10.46], [3.05, 10.46, 10.47], [4.47, 12.9, 11.23], [1.53, 13.13, 11.23], [5.92, 15.43, 11.88], [4.49, 9.07, 12.57], [1.48, 9.07, 12.69], [2.95, 15.38, 13.39], [4.54, 13.11, 13.96], [1.47, 12.89, 13.96], [2.94, 10.5, 14.74], [0.04, 10.51, 14.74], [4.51, 16.94, 15.3], [1.47, 16.93, 15.31], [0.07, 14.48, 16.05], [2.99, 14.42, 16.12], [4.5, 11.96, 16.76], [1.5, 11.97, 16.79], [5.98, 9.47, 17.46], [3.0, 9.46, 17.47], [1.5, 15.96, 18.19], [4.5, 15.97, 18.18], [5.99, 13.47, 18.88], [3.01, 13.46, 18.9], [1.5, 10.96, 19.61], [4.49, 10.96, 19.61], [5.98, 17.45, 20.29], [3.0, 17.45, 20.31], [1.49, 14.93, 21.02], [4.48, 14.95, 21.04], [5.99, 12.5, 21.65], [2.98, 12.44, 21.78], [1.53, 9.99, 22.46], [4.47, 9.97, 22.49], [0.06, 16.48, 23.05], [2.94, 16.42, 23.05], [1.55, 2.98, 2.07], [4.43, 3.01, 2.09], [2.97, 5.5, 2.76], [0.01, 5.48, 2.77], [4.49, 7.99, 3.48], [1.5, 7.98, 3.49], [3.0, 1.5, 4.16], [0.01, 1.5, 4.17], [1.48, 3.99, 4.89], [4.5, 3.99, 4.89], [2.99, 6.48, 5.59], [-0.0, 6.48, 5.6], [1.49, -0.0, 6.3], [4.49, -0.0, 6.29], [2.99, 2.5, 6.98], [-0.0, 2.5, 7.0], [4.48, 5.01, 7.69], [1.51, 5.0, 7.7], [2.99, 7.49, 8.42], [5.99, 7.49, 8.42], [1.49, 1.0, 9.09], [4.49, 0.99, 9.1], [2.99, 3.5, 9.82], [0.01, 3.49, 9.82], [4.49, 6.0, 10.58], [1.5, 6.02, 10.59], [2.98, 8.52, 11.24], [6.0, 8.52, 11.24], [0.02, 4.5, 12.58], [3.0, 4.48, 12.58], [1.52, 1.98, 13.31], [3.0, 8.51, 13.94], [5.96, 8.54, 13.96], [4.47, 5.99, 14.78], [3.01, 3.52, 15.34], [5.96, 3.51, 15.36], [1.5, 0.99, 16.08], [4.49, 0.99, 16.1], [2.99, 7.48, 16.74], [5.98, 7.48, 16.76], [4.48, 4.99, 17.49], [1.49, 4.99, 17.49], [2.99, 2.5, 18.19], [5.98, 2.49, 18.2], [4.49, -0.0, 18.9], [1.5, -0.0, 18.89], [2.99, 6.48, 19.59], [5.98, 6.48, 19.6], [1.51, 3.98, 20.3], [4.48, 3.98, 20.3], [3.0, 1.49, 21.02], [0.0, 1.49, 21.02], [4.49, 7.98, 21.7], [1.5, 7.98, 21.7], [3.0, 5.47, 22.42], [5.96, 5.49, 22.43], [1.44, 3.0, 23.11], [4.54, 2.98, 23.12], [1.55, 11.96, 2.07], [4.43, 11.98, 2.09], [2.97, 14.47, 2.76], [0.01, 14.45, 2.77], [4.49, 16.96, 3.49], [1.5, 16.96, 3.49], [3.0, 10.48, 4.17], [0.01, 10.48, 4.17], [1.49, 12.97, 4.89], [4.5, 12.96, 4.9], [2.99, 15.46, 5.6], [0.0, 15.46, 5.6], [1.5, 8.98, 6.29], [4.49, 8.98, 6.29], [2.99, 11.48, 7.0], [0.01, 11.48, 7.0], [4.49, 13.98, 7.72], [1.5, 13.98, 7.73], [2.99, 16.46, 8.43], [5.98, 16.46, 8.43], [1.5, 9.98, 9.1], [4.49, 9.98, 9.1], [2.98, 12.47, 9.84], [0.02, 12.46, 9.84], [4.55, 14.96, 10.52], [1.44, 14.98, 10.54], [2.97, 17.59, 11.21], [5.98, 17.51, 11.24], [4.49, 10.97, 11.88], [-0.01, 13.47, 12.58], [3.0, 13.48, 12.63], [1.47, 10.97, 13.29], [3.0, 17.46, 13.95], [5.97, 17.5, 13.97], [4.45, 14.96, 14.68], [1.55, 14.94, 14.69], [3.01, 12.47, 15.36], [5.99, 12.49, 15.35], [1.5, 9.95, 16.07], [4.49, 9.96, 16.08], [2.99, 16.45, 16.77], [5.99, 16.45, 16.75], [4.5, 13.96, 17.5], [1.5, 13.96, 17.51], [3.0, 11.46, 18.19], [5.99, 11.47, 18.19], [4.49, 8.97, 18.89], [1.5, 8.97, 18.89], [2.99, 15.46, 19.6], [5.98, 15.46, 19.6], [1.51, 12.96, 20.29], [4.48, 12.96, 20.3], [3.0, 10.47, 21.02], [0.0, 10.47, 21.02], [4.49, 16.95, 21.7], [1.5, 16.96, 21.7], [3.0, 14.45, 22.43], [5.96, 14.47, 22.43], [1.44, 11.98, 23.1], [4.55, 11.96, 23.12], [4.49, 1.97, 11.73]], "top_of_the_easiest_route_A": [[4.51, 8.87, 0.07], [3.05, 2.56, 0.81], [1.46, 4.84, 1.36], [4.5, 5.07, 1.37], [1.5, 5.07, 23.82], [4.45, 4.84, 23.83], [0.05, 2.56, 24.38], [1.52, 8.87, 25.12], [4.51, 17.85, 0.07], [3.05, 11.54, 0.81], [1.46, 13.82, 1.36], [4.5, 14.05, 1.37], [1.5, 14.05, 23.82], [4.45, 13.82, 23.83], [0.05, 11.54, 24.38], [1.52, 17.85, 25.12], [2.98, 4.45, 0.02], [4.49, 6.99, 0.69], [3.0, 0.48, 1.34], [0.03, 0.4, 1.38], [3.02, 0.4, 23.81], [0.0, 0.48, 23.84], [1.49, 6.99, 24.5], [5.97, 4.45, 25.17], [2.98, 13.43, 0.02], [4.49, 15.97, 0.69], [3.0, 9.46, 1.34], [0.03, 9.38, 1.38], [3.02, 9.38, 23.81], [0.0, 9.46, 23.84], [1.49, 15.97, 24.5], [5.97, 13.43, 25.17], [5.93, 7.45, 2.14], [3.05, 7.5, 2.14], [1.48, 1.0, 2.69], [4.52, 1.02, 2.72], [5.98, 3.47, 3.41], [2.99, 3.53, 3.54], [1.49, 5.99, 4.15], [4.49, 5.97, 4.17], [0.0, 8.48, 4.86], [2.99, 8.48, 4.88], [4.49, 2.0, 5.57], [1.49, 1.99, 5.57], [0.0, 4.47, 6.26], [2.99, 4.52, 6.31], [1.48, 7.0, 7.01], [4.48, 7.0, 7.0], [0.02, 0.51, 7.68], [3.0, 0.52, 7.7], [4.49, 3.02, 8.38], [1.49, 3.01, 8.41], [-0.01, 5.47, 9.06], [2.99, 5.51, 9.18], [4.46, 7.95, 9.87], [1.58, 7.97, 9.8], [5.97, 1.6, 10.35], [3.02, 1.53, 10.36], [4.48, 4.05, 11.2], [1.54, 4.12, 11.22], [5.96, 6.44, 11.8], [4.35, 0.22, 12.55], [1.48, 0.1, 12.66], [2.96, 6.4, 13.42], [4.53, 4.14, 13.98], [1.5, 3.9, 13.97], [2.96, 1.46, 14.76], [0.07, 1.52, 14.74], [4.52, 7.98, 15.3], [1.57, 7.92, 15.44], [0.01, 5.5, 16.0], [2.99, 5.43, 16.15], [4.48, 2.99, 16.79], [1.49, 3.0, 16.79], [5.99, 0.48, 17.48], [3.0, 0.51, 17.51], [1.48, 6.98, 18.19], [4.48, 6.99, 18.18], [5.98, 4.51, 18.88], [3.0, 4.47, 18.93], [1.49, 1.98, 19.62], [4.49, 1.98, 19.62], [5.98, 8.46, 20.3], [3.0, 8.47, 20.32], [1.49, 5.96, 21.02], [4.48, 5.97, 21.04], [5.99, 3.52, 21.65], [2.98, 3.46, 21.78], [1.53, 1.01, 22.46], [4.48, 1.0, 22.5], [0.06, 7.5, 23.06], [2.94, 7.44, 23.06], [5.93, 16.42, 2.13], [3.05, 16.48, 2.13], [1.48, 9.98, 2.69], [4.52, 10.0, 2.73], [5.98, 12.45, 3.41], [3.0, 12.51, 3.54], [1.49, 14.96, 4.15], [4.49, 14.95, 4.17], [-0.0, 17.45, 4.86], [2.98, 17.46, 4.89], [4.49, 10.97, 5.58], [1.5, 10.98, 5.57], [0.01, 13.46, 6.25], [2.98, 13.49, 6.31], [1.51, 15.98, 7.01], [4.51, 15.97, 7.01], [-0.01, 9.48, 7.68], [2.98, 9.5, 7.71], [4.49, 12.0, 8.4], [1.52, 11.98, 8.4], [0.0, 14.43, 9.04], [3.0, 14.49, 9.18], [4.4, 16.93, 9.77], [1.5, 16.96, 9.88], [5.91, 10.46, 10.44], [3.03, 10.51, 10.43], [4.47, 12.87, 11.22], [1.54, 13.14, 11.23], [5.94, 15.31, 11.81], [4.48, 9.08, 12.53], [1.58, 9.13, 12.62], [2.9, 15.36, 13.42], [4.51, 13.1, 13.97], [1.47, 12.89, 13.98], [2.92, 10.44, 14.77], [0.03, 10.55, 14.82], [4.39, 16.91, 15.4], [1.45, 16.93, 15.32], [0.0, 14.47, 16.03], [2.99, 14.4, 16.14], [4.5, 11.96, 16.76], [1.51, 11.97, 16.8], [5.98, 9.47, 17.49], [3.0, 9.48, 17.51], [1.52, 15.96, 18.19], [4.51, 15.96, 18.18], [5.98, 13.47, 18.88], [3.0, 13.45, 18.93], [1.49, 10.96, 19.62], [4.49, 10.96, 19.61], [5.98, 17.45, 20.3], [2.99, 17.44, 20.33], [1.49, 14.93, 21.02], [4.48, 14.95, 21.04], [5.99, 12.5, 21.66], [2.99, 12.44, 21.78], [1.53, 9.99, 22.47], [4.47, 9.97, 22.5], [0.06, 16.48, 23.05], [2.94, 16.42, 23.05], [1.55, 2.98, 2.07], [4.43, 3.01, 2.08], [2.97, 5.5, 2.76], [0.01, 5.48, 2.76], [4.49, 7.99, 3.48], [1.5, 7.98, 3.48], [3.0, 1.5, 4.16], [0.01, 1.5, 4.17], [1.49, 3.99, 4.88], [4.5, 3.99, 4.88], [2.98, 6.49, 5.59], [0.0, 6.48, 5.59], [1.49, 0.0, 6.28], [4.49, 0.0, 6.28], [2.98, 2.51, 6.97], [-0.0, 2.51, 6.99], [4.48, 5.01, 7.69], [1.5, 5.0, 7.7], [2.99, 7.49, 8.41], [5.98, 7.49, 8.41], [1.49, 1.0, 9.08], [4.5, 1.0, 9.08], [2.99, 3.51, 9.8], [0.02, 3.49, 9.82], [4.54, 5.99, 10.51], [1.45, 6.01, 10.54], [2.97, 8.56, 11.2], [5.99, 8.51, 11.24], [0.02, 4.48, 12.57], [3.02, 4.48, 12.62], [1.52, 1.97, 13.31], [2.99, 8.48, 13.94], [5.96, 8.56, 13.97], [4.44, 5.99, 14.69], [1.55, 5.98, 14.68], [3.01, 3.47, 15.38], [5.98, 3.48, 15.39], [1.49, 0.98, 16.1], [4.49, 0.98, 16.12], [3.0, 7.48, 16.78], [5.98, 7.47, 16.78], [4.5, 4.98, 17.5], [1.48, 4.99, 17.5], [2.99, 2.49, 18.21], [5.98, 2.49, 18.22], [4.49, -0.01, 18.91], [1.5, -0.01, 18.9], [2.99, 6.47, 19.6], [5.98, 6.48, 19.59], [1.51, 3.98, 20.3], [4.48, 3.98, 20.31], [3.0, 1.49, 21.03], [0.0, 1.49, 21.03], [4.49, 7.98, 21.71], [1.5, 7.98, 21.71], [3.0, 5.47, 22.43], [5.96, 5.49, 22.44], [1.44, 3.0, 23.11], [4.54, 2.98, 23.12], [1.55, 11.96, 2.07], [4.43, 11.98, 2.08], [2.97, 14.47, 2.76], [0.01, 14.45, 2.76], [4.49, 16.97, 3.48], [1.5, 16.96, 3.48], [2.99, 10.48, 4.16], [0.01, 10.48, 4.16], [1.49, 12.97, 4.88], [4.5, 12.96, 4.89], [2.99, 15.46, 5.59], [0.0, 15.47, 5.6], [1.5, 8.98, 6.28], [4.49, 8.99, 6.29], [3.0, 11.49, 6.98], [0.01, 11.49, 6.97], [4.48, 13.98, 7.69], [1.51, 13.98, 7.69], [2.98, 16.47, 8.41], [5.98, 16.47, 8.43], [1.49, 9.98, 9.08], [4.49, 9.97, 9.09], [2.98, 12.49, 9.82], [0.02, 12.49, 9.81], [4.53, 14.97, 10.52], [1.45, 14.99, 10.52], [2.97, 17.6, 11.2], [5.92, 17.14, 12.51], [4.48, 10.95, 11.88], [0.0, 13.46, 12.57], [3.0, 13.47, 12.62], [1.43, 10.92, 13.36], [2.99, 17.44, 13.94], [4.43, 14.97, 14.66], [1.54, 14.93, 14.7], [3.01, 12.44, 15.37], [5.98, 12.47, 15.36], [1.5, 9.96, 16.12], [4.49, 9.96, 16.1], [2.99, 16.45, 16.78], [5.98, 16.45, 16.76], [4.5, 13.96, 17.49], [1.49, 13.96, 17.5], [3.0, 11.47, 18.21], [5.98, 11.47, 18.2], [4.49, 8.97, 18.91], [1.5, 8.97, 18.91], [3.0, 15.45, 19.6], [5.98, 15.45, 19.61], [1.51, 12.96, 20.3], [4.48, 12.96, 20.31], [3.0, 10.47, 21.03], [0.0, 10.47, 21.03], [4.49, 16.95, 21.71], [1.5, 16.96, 21.71], [3.0, 14.45, 22.43], [5.96, 14.47, 22.43], [1.44, 11.98, 23.11], [4.54, 11.96, 23.12], [4.51, 1.99, 11.72]]}, "run_times": ["search for forms and paths on the learned potential PET-MAD (271 atoms): 16,410 s on 16 vCPUs (AMD EPYC).", "r²SCAN relaxations of forms, paths and saddles in the DFT code, 23 runs (271 atoms): 31 to 344 s each on one H100.", "force constants on the learned potential PET-MAD, from which DFT's optimiser starts, 20 runs (271 atoms): 170 to 520 s each on 8 vCPUs (AMD EPYC, Intel Xeon).", "search for forms and paths on the learned potential PET-MAD, 10 runs (127 to 271 atoms): 2 to 1,953 s each on 8 vCPUs (AMD EPYC, Intel Xeon).", "r²SCAN single point, with a search for lower electronic states, in the DFT code, 18 runs (271 to 272 atoms): 80 to 125 s each on one H100.", "PBEsol stresses of the perfect crystal, for its lattice, in the DFT code (2 atoms): 5 s on 16 vCPUs (AMD EPYC).", "PBEsol single point, with a search for lower electronic states, in the DFT code, 6 runs (271 to 272 atoms): 42 to 55 s each on one H100.", "RPBE stresses of the perfect crystal, for its lattice, in the DFT code (2 atoms): 5 s on 16 vCPUs (AMD EPYC).", "RPBE single point, with a search for lower electronic states, in the DFT code, 6 runs (271 to 272 atoms): 45 to 67 s each on one H100.", "r²SCAN relaxations of forms, paths and saddles in the DFT code, 5 runs (127 atoms): 209 to 949 s each on 8 vCPUs (AMD EPYC).", "r²SCAN single point, with a search for lower electronic states, in the DFT code, 6 runs (127 atoms): 27 to 42 s each on one H200.", "PBEsol single point, with a search for lower electronic states, in the DFT code, 3 runs (127 atoms): 20 to 25 s each on one H200.", "RPBE single point, with a search for lower electronic states, in the DFT code, 3 runs (127 atoms): 20 to 25 s each on one H200.", "r²SCAN single point, with a search for lower electronic states, in the DFT code (128 atoms): 276 s on 16 vCPUs (AMD EPYC).", "PBEsol single point, with a search for lower electronic states, in the DFT code (128 atoms): 163 s on 16 vCPUs (AMD EPYC).", "RPBE single point, with a search for lower electronic states, in the DFT code (128 atoms): 169 s on 16 vCPUs (AMD EPYC)."]}